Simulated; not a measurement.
{"property": "nucleation of a metal on a surface: a small cluster, flat against heaped", "metal": "Zn", "atoms": 4, "substrate": "monolayer 1T-SnS₂", "series": ["Zn clusters on monolayer 1T-SnS₂, by the number of atoms", "Clusters of 4 atoms on monolayer 1T-SnS₂, by the metal", "Clusters of 4 Zn atoms, by the substrate"], "slab": "It's one free-standing layer. Its cell has 48 atoms.", "method": "Plane-wave PAW DFT, with a dipole correction, a 2×2 k-mesh and 0.03 eV of Gaussian smearing, from which the energies are extrapolated to none. r²SCAN+rVV10 (cutoff 450 eV) chose the structures. PBEsol (420 eV) and rev-vdW-DF2 (420 eV) relaxed those again wherever they give a value, with no wider search. Each of these has its own lattice constant. HSE06+D3(BJ) (420 eV) gives single points on r²SCAN+rVV10's structures. In the DFT code each final energy had a search for lower electronic states with collinear spins, which doesn't try every magnetic order. There is no spin–orbit, zero-point or thermal term, and no vibrations were calculated. The free atom is in each method's lowest state, which needn't be the real atom's.", "search": "The learned potentials PET-MAD-S v1.6.0 and PET-OMat-S v1.0.0 (with D3) and a third one relaxed 450 random, grown and altered starts, and any that split or came within 4.3 Å of its periodic image was dropped. r²SCAN+rVV10 at 450 eV on a 1×1 k-mesh shifted off Γ began to relax 19 of their low structures, and went on with 5, of which 2 had the full settings. A potential also chose some of the relaxations' steps, but every structure here ends on DFT's own forces (at most 0.06 eV/Å, or 0.08 in the other relaxed methods).", "definitions": "A cluster is heaped if an atom sits on top of others, or stands over 1.2 Å above one and clearly further from the slab, so an upright one counts. Any other is called flat, and can be tilted, puckered or even three-dimensional. Either may be a saddle. One under which a bond of the slab has parted counts apart, as reacted. Reactions, alloying and defects weren't searched for. But for their difference, the energies are of the lower of flat and heaped, and a positive binding is a gain.", "known_errors": "This method missed our own marks against measurements. In r²SCAN+rVV10, dimers' binding on metals had a median error of 47% (0.09 eV; always guessing the measured median gives 34%), too strong in 6 of 14, with the right sign in 10 of 11 changes over 0.1 eV. Lone atoms' binding, nearly all on metals, had a median error of 26% (0.53 eV; always guessing the measured median gives 15%), too strong in 21 of 26, with the right sign in 48 of 62 changes over 0.1 eV. Whether the flat cluster of six is the lower gave the observed wetting in 50 of 59 pairs, and wrongly said 'wets' in 9 and 'does not wet' in 0, while guessing that metals alone are wetted gets 50. No nitride, silica or passivated face was among these. A search of twice the effort from another seed, on 25 random pairs of this sort, ended over 0.1 eV lower for 8 of 129 structures and as much higher for 1 (by at most 1.2 eV, or 11% of that one's binding against free atoms). It found 6 forms that the first hadn't, and missed 3. With a denser mesh (and a metal one layer thicker) or a wider sheet, the binding per atom of 12 clusters of four against free atoms moved by at most 0.09 eV (2%). Heaped less flat moved by at most 0.11 eV (10% of its mean size), but for one case whose new search missed the lowest heap, by 2.0 eV.", "doubts": ["Some of these results are doubtful; see the notes after them."], "note": "Its flat form's atoms differ in height by 1.0 Å, so that form isn't a level layer.", "energies_eV": {"heaped less flat, for the whole cluster (positive if flat is lower)": {"r²SCAN+rVV10": 0.19, "PBEsol": 0.18, "rev-vdW-DF2": 0.15, "HSE06+D3(BJ)": 0.49}, "binding per atom, against lone adatoms": {"r²SCAN+rVV10": 0.45, "PBEsol": 0.22, "rev-vdW-DF2": 0.26, "HSE06+D3(BJ)": 0.58}, "binding of the last atom, against a lone adatom": {"r²SCAN+rVV10": 0.62, "PBEsol": 0.31, "rev-vdW-DF2": 0.37}, "energy per atom over the bulk metal": {"r²SCAN+rVV10": 0.79, "PBEsol": 0.66, "rev-vdW-DF2": 0.45}, "binding per atom, against free atoms": {"r²SCAN+rVV10": 0.89, "PBEsol": 0.92, "rev-vdW-DF2": 0.65, "HSE06+D3(BJ)": 0.84}, "binding against two clusters, of 2 and 2 atoms": {"r²SCAN+rVV10": 0.45, "PBEsol": 0.49, "rev-vdW-DF2": 0.13, "HSE06+D3(BJ)": 0.17}}, "agreement_on_the_sign": {"heaped less flat, for the whole cluster (positive if flat is lower)": "all 4 methods agree", "binding per atom, against lone adatoms": "all 4 methods agree"}, "structures_in_r²SCAN+rVV10": {"surface_cell_ang": [[14.62, 0.0], [7.31, 12.66]], "flat": {"shape": "planar", "raised_atoms": 0, "distances_between_neighbours_ang": [2.4, 2.4, 2.43], "each_atom's_nearest_in_the_slab_ang": ["S 2.39, S 2.55, S 2.66", "S 2.94", "S 2.94", "S 2.39, S 2.54, S 2.66"], "heights_over_the_clean_slab's_highest_atom_but_H_ang": [1.52, 2.47, 2.47, 1.52], "largest_move_of_a_slab_atom_but_H_ang": 0.43, "bader_charge_e": 1.35, "atoms'_Hirshfeld_moments_muB": [0.0, 0.0, 0.0, 0.0], "moment_of_the_cell_muB": 0.0, "highest_filled_and_lowest_empty_level_on_the_mesh_from_the_vacuum_eV": [-4.73, -4.57], "binding_within_the_cluster_lifted_off_and_frozen_eV": -0.08, "binding_of_that_frozen_cluster_to_the_slab_eV": 3.65, "distance_to_its_periodic_image_ang": 7.8, "atoms_from_its_middle_ang": ["Zn -1.75 -2.93 -0.47", "Zn -0.57 -1.08 0.48", "Zn 0.65 1.03 0.47", "Zn 1.67 2.98 -0.48"], "nearest_slab_atoms_ang": ["S -3.49 -3.96 -1.74", "S 1.68 5.00 -1.74", "S 3.51 2.13 -2.02", "S -0.09 -4.10 -2.02", "S -0.22 2.09 -2.13", "S -1.92 -0.86 -2.13", "S 1.66 -0.96 -2.08"]}, "heaped": {"shape": "planar", "raised_atoms": 1, "distances_between_neighbours_ang": [2.38, 2.39, 2.42], "each_atom's_nearest_in_the_slab_ang": ["S 2.41, S 2.66, S 2.66", "S 3.45", "S 2.80", "S 2.48, S 2.48, S 2.80"], "heights_over_the_clean_slab's_highest_atom_but_H_ang": [1.53, 2.78, 2.71, 1.53], "largest_move_of_a_slab_atom_but_H_ang": 0.18, "bader_charge_e": 1.32, "atoms'_Hirshfeld_moments_muB": [0.0, 0.0, 0.0, 0.0], "moment_of_the_cell_muB": 0.0, "work_function_eV": 4.46, "binding_within_the_cluster_lifted_off_and_frozen_eV": -0.1, "binding_of_that_frozen_cluster_to_the_slab_eV": 3.47, "distance_to_its_periodic_image_ang": 9.5, "atoms_from_its_middle_ang": ["Zn 2.82 -1.62 -0.61", "Zn 1.06 -0.61 0.64", "Zn -1.04 0.60 0.57", "Zn -2.84 1.64 -0.61"], "nearest_slab_atoms_ang": ["S 4.48 -2.59 -2.06", "S -4.51 0.56 -2.08", "S -2.74 3.63 -2.08", "S 2.71 0.52 -2.18", "S 0.91 -2.60 -2.18", "S -0.85 0.49 -2.22"]}}, "states_in_HSE06+D3(BJ)": {"flat": {"moment_of_the_cell_muB": 0.0, "highest_filled_and_lowest_empty_level_on_the_mesh_from_the_vacuum_eV": [-4.76, -4.35]}, "heaped": {"moment_of_the_cell_muB": -1.0, "work_function_eV": 4.26}, "clean slab": {"band_edges_from_the_vacuum_on_a_3x3_mesh_through_Gamma_eV": [-7.41, -4.94]}, "D3's_part_of_heaped_less_flat_which_can_jump_with_coordination_eV": 0.04}, "lone_adatom": {"binding_against_the_free_atom_eV": {"r²SCAN+rVV10": 0.44, "PBEsol": 0.7, "rev-vdW-DF2": 0.39, "HSE06+D3(BJ)": 0.26}, "in_r²SCAN+rVV10": {"each_atom's_nearest_in_the_slab_ang": ["S 2.36, S 2.36, S 2.36"], "heights_over_the_clean_slab's_highest_atom_but_H_ang": [1.12], "largest_move_of_a_slab_atom_but_H_ang": 0.08, "bader_charge_e": 0.72, "atoms'_Hirshfeld_moments_muB": [0.0], "moment_of_the_cell_muB": 0.0, "highest_filled_and_lowest_empty_level_on_the_mesh_from_the_vacuum_eV": [-5.13, -4.86]}}, "free_atom's_unpaired_electrons": {"r²SCAN+rVV10": 0.0, "PBEsol": 0.0, "rev-vdW-DF2": 0.0, "HSE06+D3(BJ)": 0.0}, "bulk_metal_cohesive_energy_eV": {"r²SCAN+rVV10": 1.69, "PBEsol": 1.58, "rev-vdW-DF2": 1.1}, "clean_slab_in_r²SCAN+rVV10": {"band_edges_from_the_vacuum_on_a_3x3_mesh_through_Gamma_eV": [-7.12, -5.16]}, "other_runs": "Those of the lone adatom, the clean slab and the other references are in this pair's record of two atoms, and each smaller cluster's in its own.", "notes_on_the_results": {"doubts": ["With 1 Zn a reacted structure lies lower in r²SCAN+rVV10, so the intact ones that the energies use are only metastable."]}, "run_times": ["relaxations with a learned potential, and not DFT, 5 runs (52 atoms): 1 to 15 s each on one shared H100.", "search for a cluster's structures on the learned potential PET-MAD-S v1.6.0 (52 atoms): 334 s on 8 vCPUs (AMD EPYC).", "search for a cluster's structures on the learned potential PET-OMat-S v1.0.0 (52 atoms): 230 s on 8 vCPUs (AMD EPYC).", "r²SCAN+rVV10 points of a first look at a cluster, in the DFT code, 12 runs (52 atoms): 10 to 14 s each on one H100.", "r²SCAN+rVV10 points of a first look at a cluster (first steps chosen on PET-MAD-S v1.6.0, corrected to them), in the DFT code, 4 runs (52 atoms): 18 to 19 s each on one H100.", "r²SCAN+rVV10 points of a first look at a cluster (first steps chosen on PET-OMat-S v1.0.0, corrected to them), in the DFT code, 3 runs (52 atoms): 16 to 17 s each on one H100.", "r²SCAN+rVV10 points that relax a cluster, in the DFT code, 2 runs (52 atoms): 10 to 16 s each on one H100.", "r²SCAN+rVV10 points that relax a cluster (first steps chosen on PET-OMat-S v1.0.0, corrected to them), in the DFT code, 2 runs (52 atoms): 17 to 19 s each on one H100.", "r²SCAN+rVV10 points that relax a cluster (first steps chosen on PET-MAD-S v1.6.0, corrected to them), in the DFT code (52 atoms): 20 s on one H100.", "r²SCAN+rVV10 points that relax a cluster, with the search for lower states, in the DFT code (52 atoms): 17 s on one H100.", "r²SCAN+rVV10 points that relax a cluster, with the search for lower states (first steps chosen on PET-OMat-S v1.0.0, corrected to them), in the DFT code (52 atoms): 36 s on one H100.", "PBEsol points that relax a cluster, with the search for lower states, in the DFT code (52 atoms): 16 s on one H100.", "rev-vdW-DF2 points that relax a cluster, with the search for lower states, in the DFT code (52 atoms): 26 s on one H100.", "HSE06+D3(BJ) single point of a cluster on its slab, with the search for lower states, in the DFT code, 2 runs (52 atoms): 27 to 48 s each on one H100.", "r²SCAN+rVV10 single points of a cluster lifted off its slab, with the search for lower states, in the DFT code, 2 runs (4 atoms): 9 to 12 s each on one H100.", "PBEsol points that relax a cluster, with the search for lower states (first steps chosen on PET-OMat-S v1.0.0, corrected to them), in the DFT code (52 atoms): 19 s on one H100.", "rev-vdW-DF2 points that relax a cluster, with the search for lower states (first steps chosen on PET-OMat-S v1.0.0, corrected to them), in the DFT code (52 atoms): 32 s on one H100."]}